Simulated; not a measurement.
{"material": "amorphous Zr₈₀Si₁₀Ta₁₀ oxide", "family": "amorphous high-κ oxides", "design": {"base": "Zr", "second": "Si", "second_percent": 10, "third": "Ta", "third_percent": 10, "fourth": null, "fourth_percent": 0, "nitrogen": 0}, "nominal_atomic_percent": {"O": 67.21, "Si": 3.28, "Ta": 3.28, "Zr": 26.23}, "method": "One cell of this glass, which learned potentials quenched from the melt and DFT then relaxed. One cell's values scatter about the glass's. Springs kept the hot anions from pairing. So fast a quench leaves more disorder than a real glass has, and the composition may really crystallise or unmix. VASP then calculated the cells in r²SCAN+rVV10 at one k-point, without spin. A cell counts as relaxed if no force is over 0.15 eV/Å. A learned potential proposes how the ions follow a strain or a field, and directions in which it slides are pinned. That can leave one cell's modulus a fifth too high. The moduli are Voigt's averages, an upper bound. Neighbours are counted within 1.32 times the cation's usual distance to its three nearest anions, and their means are over the cations. The mean bond length averages each kind of bond's median. The formation energy is from the elements' crystals and molecules, whose runs had their own cutoff and k-meshes, with no correction. The electrons' responses are plain r²SCAN's. The spectrum is of independent electrons on a finer mesh, with the empty bands raised by HSE06's shift. Tauc's line is fitted where α is 30,000 to 200,000 per cm, and no gap is given where it ends well below the cells' lowest transitions. The index is at 633 nm, from ε∞ in a finite field, with that spectrum's dispersion.", "check_against_measurements": {"summary": "Against measurements on dense films and bulk glasses of oxides and oxynitrides, this method's mean error, and its root-mean-square error in a change, were: density 1% low and 5% (45 cases); Young's modulus 18% low and 21% (29 cases); index 1% high and 3% (34 cases); dielectric constant κ 3% low and 37% (76 cases); Tauc gap 13% low and 23% (31 cases, and 1 with no value). Over amorphous materials of all sorts, they were 1% high and 2% for 50 bond lengths, and 1% high and 13% for 53 coordination numbers. No formation energy or thermal conductivity was compared.", "properties": {"density": {"bar": "met", "least_change_taken_as_resolved": "12%"}, "Young's modulus": {"bar": "missed, with an error in a change of 21% (23% among films), against a bar of 11% and 64% for predicting no change", "least_change_taken_as_resolved": "26%"}, "refractive index": {"bar": "missed, with an error in a change of 4.1% among films, against a bar of 3.5% and 19% for predicting no change", "least_change_taken_as_resolved": "7%"}, "dielectric constant κ": {"bar": "missed, with an error in a change of 37% (45% among films), against a bar of 15% and 90% for predicting no change", "least_change_taken_as_resolved": "57%"}, "Tauc gap": {"bar": "missed, with an error in a change of 23%, against a bar of 9% and 39% for predicting no change", "least_change_taken_as_resolved": "26%"}, "mean bond length": {"bar": "missed, with an error in a change of 2.7% among films, against a bar of 2% and 22% for predicting no change", "least_change_taken_as_resolved": "4%"}, "mean coordination number": {"bar": "missed, with an error in a change of 13% (15% among films), against a bar of 10% and 69% for predicting no change", "least_change_taken_as_resolved": "17%"}}}, "known_limit": "In the comparison with measurements, five of nine films with much La or Zr had a calculated κ of 1.6 to 1.8 times the measured one, though two of LaLuO₃ had a third too little. So a rise in κ that comes from adding either may not be real.", "atoms_in_the_cell": {"O": 68, "Si": 3, "Ta": 4, "Zr": 26}, "density_g_per_cm3": 5.654, "youngs_modulus_gpa": 133.566, "mean_coordination": 6.242, "mean_bond_length_angstrom": 2.093, "formation_energy_ev_per_atom": -3.518, "static_dielectric_constant": 20.307, "refractive_index": 2.142, "tauc_gap_ev": 5.051, "bulk_modulus_gpa": 119.272, "shear_modulus_gpa": 50.849, "electronic_dielectric_constant": 4.431, "hse06_gap_between_levels_at_gamma_ev": 4.842, "failures": [], "structure_from_the_learned_potential": {"cubic_cell_side_angstrom": 10.804, "positions_angstrom": {"O": [[0.183, 8.514, 6.156], [0.083, 5.196, 6.32], [8.104, 10.442, 0.858], [2.566, 8.588, 2.194], [10.277, 0.573, 5.301], [9.316, 3.02, 6.373], [8.382, 2.268, 1.368], [5.413, 5.783, 6.589], [6.674, 6.879, 0.282], [5.285, 7.806, 4.155], [4.48, 8.361, 6.502], [2.711, 1.611, 4.08], [9.206, 10.117, 7.456], [9.496, 4.785, 2.909], [6.07, 2.197, 2.315], [10.697, 6.531, 4.209], [2.643, 4.672, 4.955], [1.338, 0.658, 1.623], [0.008, 6.853, 8.692], [7.59, 8.058, 2.239], [6.04, 4.686, 9.638], [6.146, 10.004, 7.302], [4.917, 5.343, 3.737], [1.512, 10.031, 4.215], [3.003, 4.372, 9.66], [6.134, 9.318, 9.625], [0.694, 4.586, 0.059], [4.483, 3.079, 7.393], [0.388, 9.59, 10.37], [1.584, 0.145, 6.861], [0.879, 2.73, 5.248], [0.323, 3.008, 2.736], [4.135, 6.309, 1.249], [8.366, 3.991, 10.376], [0.257, 0.964, 8.888], [3.909, 0.621, 1.549], [9.853, 0.412, 2.615], [2.495, 1.276, 10.133], [8.579, 5.241, 7.638], [4.363, 10.62, 5.125], [10.703, 2.235, 0.129], [2.361, 8.668, 7.821], [8.572, 8.304, 10.014], [2.365, 7.646, 5.059], [7.068, 1.712, 6.859], [9.319, 6.121, 0.585], [6.574, 4.722, 1.806], [5.263, 8.643, 1.287], [7.084, 7.071, 8.148], [6.068, 10.494, 3.21], [7.872, 10.471, 4.764], [6.002, 1.806, 9.813], [2.777, 3.0, 1.191], [3.866, 10.793, 8.068], [10.529, 3.523, 8.41], [3.356, 9.382, 10.079], [7.852, 2.273, 4.258], [9.703, 8.723, 3.894], [10.708, 7.881, 1.808], [2.902, 5.955, 7.162], [4.906, 2.732, 4.614], [7.846, 8.261, 6.047], [4.417, 7.156, 9.143], [1.952, 6.992, 0.042], [7.473, 6.16, 4.061], [1.937, 2.631, 7.55], [1.677, 5.541, 2.649], [7.15, 4.135, 5.648]], "Si": [[9.86, 4.366, 7.241], [2.654, 1.394, 0.96], [7.805, 2.667, 5.837]], "Ta": [[9.479, 9.63, 5.546], [7.084, 8.826, 0.495], [4.533, 8.892, 8.394], [3.451, 8.095, 0.704]], "Zr": [[6.339, 3.878, 3.672], [4.395, 5.161, 8.464], [4.57, 1.074, 3.363], [0.171, 1.638, 6.999], [2.699, 9.622, 5.845], [2.499, 5.023, 0.953], [5.888, 6.71, 2.402], [10.267, 0.394, 0.62], [1.115, 6.968, 7.092], [1.366, 3.028, 9.551], [7.804, 0.757, 2.808], [3.97, 6.384, 5.276], [1.823, 10.45, 8.922], [6.719, 3.122, 0.369], [0.599, 4.59, 4.065], [9.164, 6.794, 2.829], [0.973, 8.186, 3.537], [0.718, 1.239, 3.674], [7.319, 6.165, 6.208], [7.767, 5.895, 9.781], [5.429, 1.412, 8.003], [7.739, 8.989, 8.138], [3.023, 2.922, 5.723], [10.755, 7.518, 10.607], [6.071, 9.449, 5.09], [9.835, 3.888, 1.097]]}}, "structure_relaxed_by_dft": {"cubic_cell_side_angstrom": 10.782, "positions_angstrom": {"O": [[0.132, 8.476, 6.188], [0.084, 5.176, 6.308], [8.107, 10.435, 0.842], [2.575, 8.573, 2.184], [10.24, 0.576, 5.273], [9.293, 3.013, 6.367], [8.365, 2.284, 1.375], [5.398, 5.765, 6.567], [6.654, 6.889, 0.266], [5.26, 7.796, 4.131], [4.481, 8.335, 6.479], [2.709, 1.599, 4.065], [9.171, 10.171, 7.424], [9.468, 4.766, 2.934], [6.042, 2.222, 2.294], [10.687, 6.519, 4.207], [2.643, 4.653, 4.96], [1.341, 0.647, 1.611], [10.768, 6.792, 8.676], [7.579, 8.054, 2.238], [6.024, 4.683, 9.63], [6.139, 9.978, 7.279], [4.893, 5.328, 3.713], [1.504, 9.998, 4.228], [2.992, 4.364, 9.65], [6.137, 9.322, 9.597], [0.687, 4.609, 0.072], [4.475, 3.078, 7.393], [0.403, 9.546, 10.341], [1.541, 0.124, 6.859], [0.877, 2.705, 5.26], [0.337, 3.013, 2.738], [4.135, 6.304, 1.229], [8.348, 3.985, 10.343], [0.232, 0.94, 8.913], [3.919, 0.603, 1.526], [9.838, 0.414, 2.59], [2.501, 1.264, 10.097], [8.556, 5.238, 7.631], [4.365, 10.618, 5.121], [10.697, 2.252, 0.144], [2.353, 8.631, 7.802], [8.566, 8.294, 9.995], [2.35, 7.638, 5.081], [7.052, 1.708, 6.85], [9.274, 6.11, 0.597], [6.579, 4.736, 1.796], [5.254, 8.642, 1.28], [7.044, 7.08, 8.123], [6.053, 10.475, 3.184], [7.856, 10.444, 4.73], [5.983, 1.793, 9.791], [2.769, 2.988, 1.183], [3.845, 10.746, 7.994], [10.502, 3.509, 8.403], [3.368, 9.375, 10.037], [7.831, 2.268, 4.247], [9.701, 8.703, 3.869], [10.705, 7.844, 1.8], [2.901, 5.93, 7.154], [4.901, 2.722, 4.62], [7.857, 8.26, 6.039], [4.4, 7.14, 9.147], [1.955, 6.982, 0.034], [7.448, 6.16, 4.057], [1.928, 2.596, 7.556], [1.704, 5.561, 2.668], [7.134, 4.135, 5.64]], "Si": [[9.838, 4.357, 7.238], [2.66, 1.378, 0.946], [7.785, 2.663, 5.824]], "Ta": [[9.458, 9.603, 5.525], [7.069, 8.822, 0.502], [4.551, 8.86, 8.373], [3.452, 8.084, 0.682]], "Zr": [[6.319, 3.882, 3.665], [4.38, 5.126, 8.442], [4.564, 1.082, 3.345], [0.136, 1.607, 7.005], [2.711, 9.618, 5.848], [2.491, 5.025, 0.959], [5.878, 6.698, 2.387], [10.254, 0.393, 0.58], [1.112, 6.945, 7.083], [1.363, 3.025, 9.543], [7.801, 0.757, 2.799], [3.957, 6.368, 5.26], [1.814, 10.411, 8.903], [6.693, 3.12, 0.364], [0.604, 4.577, 4.071], [9.149, 6.784, 2.83], [0.998, 8.156, 3.513], [0.711, 1.228, 3.662], [7.301, 6.164, 6.2], [7.751, 5.883, 9.757], [5.413, 1.392, 7.984], [7.747, 8.992, 8.13], [3.007, 2.896, 5.725], [10.724, 7.481, 10.585], [6.06, 9.431, 5.064], [9.802, 3.885, 1.107]]}}, "run_times": ["melt and quench on the learned potential PET-MAD-S 1.6 (with VASP's single points, to correct its pressure), 6 runs (100 to 101 atoms): 7,303 to 11,022 s each on 4 vCPUs (AMD EPYC).", "r²SCAN+rVV10 relaxation in VASP, 6 runs (100 to 101 atoms): 326 to 713 s each on 16 vCPUs (AMD EPYC, Intel Xeon).", "r²SCAN response to a field in VASP, 4 runs (100 to 101 atoms): 1,752 to 2,293 s each on 16 vCPUs (AMD EPYC, Intel Xeon).", "r²SCAN+rVV10 force constants in VASP, 4 runs (100 to 101 atoms): 612 to 753 s each on 16 vCPUs (AMD EPYC, Intel Xeon).", "r²SCAN+rVV10 elastic constants in VASP, 6 runs (100 to 101 atoms): 937 to 1,343 s each on 16 vCPUs (AMD EPYC).", "HSE06 levels in VASP, 4 runs (100 to 101 atoms): 214 to 293 s each on 16 vCPUs (AMD EPYC, Intel Xeon).", "r²SCAN optical spectrum in VASP, 4 runs (100 to 101 atoms): 733 to 1,286 s each on 16 vCPUs (AMD EPYC, Intel Xeon)."]}